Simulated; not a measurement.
{"formula": "HfMoGe", "space_group": "Pnma", "property": "core-level shift in X-ray photoemission", "of": {"line": "Ge 3d", "reference": "germanium, in space group 227"}, "method": {"name": "r²SCAN without spin–orbit coupling, with a core electron lifted to the Fermi level on one atom in a supercell of 48 atoms, and the valence electrons relaxed (ΔSCF). Our own script subtracts the reference crystal's result", "program": "VASP 6.6.1, with our DFT code and pydefect 0.10.1 for a charged supercell's images", "known_error": "In our tests on 43 lines of metals it missed the measured shifts by 0.3 eV on average, and Pd's and Pt's in intermetallics were about 0.6 too high."}, "notes": ["The reference is counted from its valence band's top, so the shift is higher than it would be from its Fermi level, by up to its gap. The reference's hole is corrected for its periodic images, and that is subtracted with it.", "A positive shift is a higher binding energy than the reference's. The initial-state part is from the level's depth in the ground state, and the screening part is positive where the hole is screened less well than in the reference. Satellites, vibrations and surfaces are left out.", "The level's depth is from the crystal's own cell, and the screening part from two runs of the supercell with the same settings, with the hole and without. There the hole's atom is a species of its own, and the others may have softer PAW files.", "The reference was calculated at its measured structure."], "values": {"binding_energy_from_the_fermi_level_eV": 28.6, "binding_energy_shift_eV": -0.76, "initial_state_part_eV": -0.53, "screening_part_eV": -0.23, "counted_from": "the Fermi level", "reference_counted_from": "the valence band's top"}, "structure": {"cell": {"a": 6.971, "b": 3.535, "c": 8.313}, "sites": [["Hf", "4c", 0.0492, 0.25, 0.1669], ["Mo", "4c", 0.1316, 0.25, 0.5619], ["Ge", "4c", 0.2515, 0.25, 0.8618]], "relaxed_in": "r²SCAN", "starting_structure": "a calculated one from the Materials Project"}, "ground_state": {"method": "r²SCAN", "program": "our DFT code", "energy_above_hull_meV_per_atom": 0, "magnetic_order": "none"}, "run_times": {"this_property": ["Our DFT code, r²SCAN DFPT permittivity and Born charges with their ground state (2 atoms, 9×9×9 k-mesh, further k-points of its own for the field's response): 6 s on 4 vCPUs (AMD EPYC).", "pydefect, image-charge correction: 3 s on 4 vCPUs (AMD EPYC).", "Its runs, timed or not, include those on its reference."]}}